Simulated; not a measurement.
{"material": "amorphous SiO₂/largely crystalline HfO₂ with an oxide layer of 75% Be and 25% Ta", "family": "dipole layers between amorphous silica and largely crystalline hafnia", "design": {"dopant": "Be", "codopant": "Ta", "share": 25}, "added_cations_1e14_per_cm2": {"Be": 5.44, "Ta": 1.81}, "method": "Learned potentials made this structure. NEP89 quenched the two films, and PET-MAD relaxed them, and then, with every mass set to 25 u, melted the middle of the stack at 5000 K, held it at 3200 K for 4.5 ps, cooled it to 1400 K in 9 ps and then to 100 K, and relaxed it. r²SCAN at 500 eV (PAW, Γ point, dipole correction) then relaxed it for up to 12 steps, towards 0.12 eV/Å. Atoms tagged 0 stayed where the potentials put them, and those tagged 2 moved as one body. The undoped stacks' and crystalline oxides' values were calculated beforehand in the DFT code, with the same PAW files. A threshold shift is the vacuum step of a blank, which is the same stack with a layer of HfO₂, less this stack's.", "check_against_measurements": "This method missed its check: for six elements, differences between mean shifts were 0.32 V off, where 0.25 was allowed and predicting no change gives 0.44. That supports a large change's direction, and not its size. The other quantities are unchecked. No measured shift was compared for Be.", "limits": "There is no silicon channel, gate metal or fixed charge, and the layer was put at the interface by hand. The potentials have no explicit long-range electrostatics. PET-MAD's energies favour large dipoles more than r²SCAN's do, so it probably exaggerates differences between layers. The slab's free faces can set its gap. The melt's height is fixed by an assumed volume for each oxide, which the added thickness mostly repeats.", "note": "This is one small glass. Its step scatters from glass to glass by 0.6 to 1.2 V, depending on the layer, so only the mean of many is a prediction. A state's shares are as the DFT code divides it among the atoms, and another division would give other shares.", "zero_of_the_shifts": "The blank only adds HfO₂ to HfO₂, which should shift nothing, yet its vacuum step lies 0.26 ± 0.05 V from that of the stack with no layer, for an unknown cause. So the zero of these shifts is unsure by about that much, and those from the blank were mostly more negative than the measured ones.", "threshold_shift_of_all_cells_V": {"mean": 0.172, "standard_error": 0.075, "cells": 128, "mean_from_the_stack_with_no_layer": 0.437}, "r2SCAN": {"vacuum_step_hafnia_less_silica_eV": -1.029, "slab_gap_eV": 3.94, "highest_filled_state_shares": {"Si": 0.0, "O": 0.96, "Hf": 0.04, "Be": 0.0, "Ta": 0.0}, "lowest_empty_state_shares": {"Si": 0.0, "O": 0.35, "Hf": 0.13, "Be": 0.01, "Ta": 0.5}, "threshold_shift_V": -1.063, "largest_force_left_eV_per_angstrom": 0.063, "dopants": {"Be": {"effective_coordination_number": 3.37, "oxygen_bond_angstrom": 1.588, "share_of_its_oxygens_on_Si": 0.35, "share_of_its_oxygens_on_Hf": 0.71}, "Ta": {"effective_coordination_number": 5.27, "oxygen_bond_angstrom": 1.952, "share_of_its_oxygens_on_Si": 0.27, "share_of_its_oxygens_on_Hf": 0.73}}, "Si_O_Si_bridges": 41, "oxygens_on_one_Si": 14, "O_O_bonds": 0}, "structure_from_the_learned_potentials": {"cell_angstrom": [10.5, 10.5, 28.0], "elements": "Si O Si Si Si O O O O Si O O Si O O O O O Si O O Si O O Si Si O Si O Si O O O O Si O O Si O Si O O O Si Si O Si Si Si O Si O O O Si O O O O O O O O Si O O O O O Si O O O Hf Hf Hf Hf Hf Hf O Hf O Hf O O O O O Hf Hf O O O O Hf O O O Hf O O O O O Hf O O O O Hf Hf Hf Hf O O O O O O O O Hf O Hf O O O Hf O O O O Hf O O O O Hf O Hf O O Hf O Be O Be Ta O O O O O O Ta Be O O O Be Be O Be", "tags": "1111011000111011111000110010011000100100011110010011110001100100001101111212212111112121222112222111121212112122121122111121122111221122222212221111111111111111111", "positions_angstrom": [[8.406, 9.925, 10.937], [6.931, 9.477, 11.444], [7.09, 6.23, 13.808], [2.391, 7.501, 9.504], [8.864, 7.868, 6.338], [0.593, 1.492, 11.698], [0.155, 6.104, 12.898], [5.533, 2.681, 6.676], [7.373, 4.471, 6.036], [2.384, 2.802, 8.892], [3.019, 9.847, 12.69], [9.228, 3.331, 10.133], [6.308, 7.978, 11.39], [10.433, 10.126, 8.567], [2.802, 8.935, 10.145], [8.615, 0.69, 9.866], [8.923, 8.513, 10.226], [3.136, 1.62, 9.644], [8.073, 7.395, 9.389], [9.747, 3.645, 5.387], [7.304, 3.575, 8.48], [9.928, 2.061, 5.767], [7.042, 6.876, 12.317], [0.52, 8.666, 12.15], [4.35, 5.27, 8.796], [6.373, 3.944, 7.186], [5.742, 5.382, 14.068], [0.784, 9.171, 7.555], [3.167, 4.187, 8.677], [1.118, 7.153, 12.233], [9.909, 3.72, 12.311], [6.188, 0.344, 5.657], [8.029, 0.079, 7.502], [1.421, 7.861, 8.24], [0.154, 2.891, 11.076], [2.064, 2.247, 7.428], [4.922, 0.519, 8.01], [5.1, 9.534, 15.79], [10.311, 8.581, 6.418], [8.949, 4.845, 6.169], [3.718, 6.763, 8.875], [2.448, 7.333, 13.225], [7.464, 7.474, 14.767], [8.613, 4.396, 9.027], [4.66, 1.102, 9.537], [1.906, 10.106, 6.871], [2.13, 1.106, 6.295], [5.634, 3.624, 11.017], [5.07, 1.144, 6.51], [5.334, 5.141, 7.527], [3.808, 9.373, 11.321], [4.746, 8.121, 11.762], [5.589, 2.327, 10.013], [8.463, 5.84, 9.758], [7.746, 10.481, 5.897], [3.649, 1.097, 5.711], [9.071, 6.394, 5.664], [5.171, 4.924, 10.151], [4.611, 3.466, 12.269], [9.815, 1.931, 7.396], [0.899, 1.515, 5.296], [4.742, 10.498, 10.686], [9.45, 4.824, 7.726], [9.256, 0.728, 8.335], [8.181, 7.773, 7.824], [7.981, 8.925, 5.457], [1.645, 6.7, 10.715], [7.086, 3.823, 11.641], [8.751, 1.072, 5.18], [2.783, 8.746, 13.925], [6.521, 7.515, 9.842], [1.177, 3.267, 9.89], [3.782, 6.516, 17.448], [7.079, 9.207, 22.391], [3.465, 10.467, 18.58], [8.829, 6.623, 21.292], [5.327, 1.371, 21.29], [0.148, 5.763, 18.384], [5.327, 6.62, 21.293], [8.328, 5.14, 14.106], [7.058, 4.889, 18.637], [7.738, 8.718, 18.583], [0.371, 10.433, 12.988], [1.625, 5.455, 16.876], [1.826, 0.002, 22.761], [3.267, 5.187, 15.044], [0.082, 5.214, 20.813], [5.984, 6.724, 18.935], [0.078, 9.21, 22.392], [1.827, 6.621, 21.297], [0.074, 10.463, 20.808], [1.907, 1.202, 19.161], [5.053, 1.233, 19.021], [3.576, 10.458, 20.806], [0.078, 3.957, 22.394], [7.079, 2.484, 21.002], [1.825, 2.808, 22.817], [4.048, 8.592, 18.714], [7.91, 0.513, 15.046], [7.181, 3.368, 17.32], [1.876, 6.654, 19.149], [8.829, 8.058, 22.819], [10.156, 0.187, 17.802], [5.327, 10.5, 22.762], [8.191, 0.106, 18.253], [0.079, 7.74, 21.002], [10.011, 7.46, 16.995], [3.4, 3.302, 17.179], [8.826, 0.0, 22.766], [3.199, 4.756, 18.593], [8.829, 1.372, 21.292], [3.578, 9.207, 22.39], [0.272, 9.351, 16.43], [1.828, 8.061, 22.82], [0.855, 2.17, 16.625], [8.985, 10.446, 12.353], [7.08, 10.457, 20.806], [3.577, 7.733, 21.004], [1.905, 9.046, 17.581], [9.613, 4.151, 17.598], [4.366, 0.22, 16.698], [5.367, 2.382, 17.304], [0.077, 2.491, 20.999], [0.288, 2.199, 18.474], [8.552, 9.54, 16.314], [7.079, 7.734, 21.003], [8.825, 5.249, 22.764], [1.751, 3.641, 15.715], [5.339, 2.832, 15.28], [3.979, 8.652, 14.982], [5.328, 2.808, 22.816], [3.574, 5.206, 20.81], [7.858, 7.678, 16.68], [7.591, 5.665, 16.745], [7.075, 5.208, 20.808], [3.577, 2.484, 21.003], [5.326, 5.249, 22.766], [3.576, 3.956, 22.394], [8.829, 2.808, 22.819], [1.825, 1.373, 21.288], [1.35, 3.988, 18.943], [5.328, 8.059, 22.817], [7.078, 3.955, 22.392], [1.828, 5.25, 22.773], [2.955, 6.042, 16.237], [9.942, 0.222, 14.747], [9.971, 4.905, 13.513], [8.594, 4.093, 15.854], [6.143, 10.148, 14.713], [10.369, 4.25, 15.008], [2.756, 2.895, 14.214], [5.207, 4.094, 18.724], [8.199, 2.498, 15.019], [8.642, 6.354, 19.177], [4.414, 3.92, 14.116], [4.96, 7.567, 17.92], [7.027, 0.93, 16.892], [1.472, 9.367, 14.667], [5.801, 8.377, 16.762], [8.524, 3.728, 11.582], [7.234, 7.59, 19.398], [8.853, 1.751, 19.212], [2.7, 7.814, 18.27]]}, "structure_after_r2SCAN": {"cell_angstrom": [10.5, 10.5, 28.0], "elements": "Si O Si Si Si O O O O Si O O Si O O O O O Si O O Si O O Si Si O Si O Si O O O O Si O O Si O Si O O O Si Si O Si Si Si O Si O O O Si O O O O O O O O Si O O O O O Si O O O Hf Hf Hf Hf Hf Hf O Hf O Hf O O O O O Hf Hf O O O O Hf O O O Hf O O O O O Hf O O O O Hf Hf Hf Hf O O O O O O O O Hf O Hf O O O Hf O O O O Hf O O O O Hf O Hf O O Hf O Be O Be Ta O O O O O O Ta Be O O O Be Be O Be", "tags": "1111011000111011111000110010011000100100011110010011110001100100001101111212212111112121222112222111121212112122121122111121122111221122222212221111111111111111111", "positions_angstrom": [[8.43, 9.927, 10.953], [6.958, 9.487, 11.463], [7.161, 6.223, 13.681], [2.407, 7.514, 9.478], [8.864, 7.868, 6.338], [0.597, 1.491, 11.593], [0.182, 6.147, 12.836], [5.533, 2.681, 6.676], [7.373, 4.471, 6.036], [2.384, 2.802, 8.892], [3.035, 9.896, 12.59], [9.229, 3.341, 10.099], [6.318, 7.999, 11.345], [10.433, 10.126, 8.567], [2.836, 8.958, 10.083], [8.629, 0.689, 9.876], [8.932, 8.514, 10.233], [3.14, 1.63, 9.658], [8.068, 7.415, 9.384], [9.747, 3.645, 5.387], [7.304, 3.575, 8.48], [9.928, 2.061, 5.767], [7.055, 6.84, 12.182], [0.553, 8.684, 12.061], [4.35, 5.27, 8.796], [6.373, 3.944, 7.186], [5.822, 5.379, 13.971], [0.784, 9.171, 7.555], [3.167, 4.187, 8.677], [1.15, 7.176, 12.167], [9.959, 3.738, 12.254], [6.188, 0.344, 5.657], [8.029, 0.079, 7.502], [1.421, 7.861, 8.24], [0.154, 2.902, 11.012], [2.064, 2.247, 7.428], [4.922, 0.519, 8.01], [5.252, 9.567, 15.574], [10.311, 8.581, 6.418], [8.949, 4.845, 6.169], [3.718, 6.763, 8.875], [2.505, 7.355, 13.116], [7.59, 7.488, 14.579], [8.599, 4.414, 9.018], [4.667, 1.125, 9.513], [1.906, 10.106, 6.871], [2.13, 1.106, 6.295], [5.672, 3.633, 10.945], [5.07, 1.144, 6.51], [5.334, 5.141, 7.527], [3.846, 9.4, 11.247], [4.758, 8.145, 11.718], [5.607, 2.352, 9.93], [8.435, 5.852, 9.749], [7.746, 10.481, 5.897], [3.649, 1.097, 5.711], [9.071, 6.394, 5.664], [5.225, 4.956, 10.119], [4.598, 3.451, 12.136], [9.815, 1.931, 7.396], [0.899, 1.515, 5.296], [4.803, 10.516, 10.646], [9.45, 4.824, 7.726], [9.256, 0.728, 8.335], [8.181, 7.773, 7.824], [7.981, 8.925, 5.457], [1.667, 6.696, 10.666], [7.11, 3.795, 11.605], [8.751, 1.072, 5.18], [2.869, 8.76, 13.807], [6.51, 7.591, 9.782], [1.17, 3.303, 9.842], [3.907, 6.567, 17.211], [7.227, 9.255, 22.153], [3.611, 10.483, 18.368], [8.977, 6.671, 21.054], [5.474, 1.419, 21.051], [0.285, 5.81, 18.172], [5.474, 6.668, 21.055], [8.394, 5.124, 13.932], [7.196, 4.908, 18.423], [7.842, 8.762, 18.364], [0.482, 10.452, 12.902], [1.738, 5.506, 16.672], [1.973, 0.05, 22.522], [3.342, 5.205, 14.835], [0.23, 5.262, 20.575], [6.128, 6.757, 18.696], [0.226, 9.258, 22.154], [1.974, 6.669, 21.058], [0.222, 10.512, 20.57], [2.06, 1.241, 18.932], [5.215, 1.258, 18.798], [3.723, 10.507, 20.567], [0.226, 4.005, 22.156], [7.226, 2.532, 20.764], [1.973, 2.856, 22.579], [4.216, 8.622, 18.487], [8.058, 0.523, 14.787], [7.317, 3.373, 17.107], [2.026, 6.699, 18.923], [8.976, 8.107, 22.581], [10.26, 0.208, 17.65], [5.474, 10.548, 22.524], [8.281, 0.151, 18.042], [0.226, 7.788, 20.763], [10.148, 7.487, 16.822], [3.537, 3.345, 16.956], [8.973, 0.048, 22.528], [3.34, 4.794, 18.377], [8.976, 1.42, 21.053], [3.726, 9.255, 22.152], [0.392, 9.384, 16.297], [1.975, 8.109, 22.582], [0.952, 2.192, 16.446], [9.02, 10.445, 12.382], [7.227, 10.505, 20.568], [3.724, 7.782, 20.766], [2.052, 9.089, 17.413], [9.707, 4.197, 17.452], [4.515, 0.248, 16.486], [5.497, 2.398, 17.082], [0.225, 2.54, 20.761], [0.409, 2.213, 18.292], [8.681, 9.557, 16.092], [7.226, 7.782, 20.764], [8.972, 5.298, 22.525], [1.846, 3.664, 15.553], [5.464, 2.789, 15.064], [4.112, 8.68, 14.795], [5.475, 2.856, 22.578], [3.721, 5.255, 20.572], [8.0, 7.705, 16.486], [7.706, 5.68, 16.533], [7.223, 5.256, 20.57], [3.724, 2.533, 20.764], [5.473, 5.297, 22.528], [3.724, 4.004, 22.155], [8.977, 2.856, 22.581], [1.972, 1.421, 21.05], [1.505, 4.02, 18.714], [5.476, 8.107, 22.578], [7.225, 4.004, 22.153], [1.975, 5.299, 22.534], [3.056, 6.077, 16.023], [10.134, 0.314, 14.653], [10.023, 4.93, 13.425], [8.686, 4.093, 15.69], [6.279, 10.16, 14.48], [10.467, 4.298, 14.877], [2.834, 2.869, 14.073], [5.35, 4.133, 18.492], [8.341, 2.505, 14.803], [8.753, 6.43, 18.946], [4.49, 3.907, 13.977], [5.113, 7.599, 17.684], [7.16, 0.951, 16.643], [1.572, 9.356, 14.562], [5.95, 8.411, 16.537], [8.551, 3.734, 11.568], [7.395, 7.598, 19.166], [8.959, 1.8, 18.991], [2.866, 7.845, 18.047]]}, "run_times": ["melt and quench of 2 cells with the learned potential PET-MAD, 64 runs (163 atoms): 3,108 to 7,064 s each on 4 vCPUs (AMD EPYC).", "r²SCAN relaxation, 128 runs (163 atoms): 104 to 1,560 s each on 16 vCPUs (AMD EPYC, Intel Xeon).", "HSE06 single point, 4 runs (163 atoms): 369 to 661 s each on 16 vCPUs (AMD EPYC, Intel Xeon)."]}